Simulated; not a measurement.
{"material": "Yb₃Si₅ on GaN(0001)", "family": "contacts to nitride semiconductors", "design": {"semiconductor": "GaN", "face": "(0001)", "contact": "Yb3Si5"}, "name": "Yb₃Si₅ on GaN(0001)", "semiconductor": "GaN", "semiconductor_face": "(0001)", "contact": "Yb3Si5", "contact_structure": "AlB₂ type with ordered vacancies", "contact_space_group": "P-62m", "spin": "none, so any magnetic order is left out", "terminating_element": null, "segregated_element": null, "method": "Periodic cells of alternating semiconductor and contact, each with two interfaces and its own orientation of the contact, which takes the strain. The learned potential PET-MAD chose each cell's endings and arrangement. Our DFT code then relaxed all but the semiconductor's middle in r²SCAN (PAW, 480 eV). A barrier joins r²SCAN's Fermi level to the bulk's HSE06 band edges through the electrostatic potential in that middle, with spin–orbit coupling in the valence edge. It is the named face's, and the interface energy is the mean of that face's and the opposite one's. The interface energy is against the bulk semiconductor and the strained contact, whose strain energy is the learned potential's, at the chemical potentials given, which are in the middle of any range that is left free, and against the pure element for any added atoms. That with no reservoir has each cell at the potentials that favour it least, of those that the two crystals allow. A relaxation has settled once its forces are under 0.12 eV/Å and the next step promises under 0.03 eV, or once they are under 0.35 eV/Å and two steps have gained under 0.03 eV.", "check_against_measurements": {"summary": "This method failed its comparison with measurements on such contacts. Against published electron barriers of 13 contacts on GaN and AlN, it was 1.16 eV off (root mean square), though studies of n-type and p-type layers differ by more than that among themselves. Within one study, the difference between two contacts was 1.00 eV off, which is worse than the 0.42 eV of predicting none. AlGaN₂, BN, most compounds and interface energies are unchecked. That comparison came before the search was made to favour stoichiometric faces, and a rerun of most of its cases was still worse than predicting none. The calculated gaps of GaN and AlN are 3.15 and 5.61 eV, against a measured 3.43 (Liu et al., MRS Proceedings) and 6.02 (Physical Review B 82, 075208, 2010). So these values are this method's, and aren't known to be a real contact's.", "properties": {}}, "notes": ["with one cell, the barrier is that of the arrangement found, and another search could give a different one", "on this polar face the barrier is rough, as the potential's slope in the semiconductor's middle is followed in a straight line to the face", "every interface is clean and at 0 K; the search lets the outer 3 to 4 Å of each crystal mix, which for a reactive metal can take up most or all of the contact, as that may be only 11 Å thick", "the search is short and can miss the lowest arrangement, and the barriers have no image lowering or band bending", "the k-mesh is shifted to leave out the zone's centre, so states at a band's very edge aren't sampled; a negative barrier means that the Fermi level lies in the band, and its size is rough", "VASP supplied the band edges' small steps from the k-mesh to the true extrema, and the spin–orbit shift", "in choosing the cells, any more or less N than a stoichiometric face has was priced at whichever end of the semiconductor's range of chemical potentials favours it least", "the search could add or remove outer atoms, so the element that meets the contact needn't be the one that usually ends this face"], "caution": "Some of these results are doubtful; see the notes after them.", "electron_barrier_eV": 0.68, "hole_barrier_eV": 2.47, "hse06_band_gap_eV": 3.15, "interface_energy_J_per_m2": 1.19, "interface_energy_with_no_reservoir_J_per_m2": 1.69, "values_are": "means over the cells", "cells_without_a_result": 0, "barrier_standard_error_eV": 0.27, "barrier_standard_error_is": "from the 0.27 eV by which such a contact's cells usually scatter", "chemical_potentials_against_the_elements_eV": {"Ga": -0.65, "N": -0.65, "Yb": -0.79, "Si": -0.47}, "cells": [{"contact_face": "(0001)", "contact_strains_percent": [-4.2, -4.2], "area_angstrom2": 35.2, "formula": "Ga36N36Si12Yb10", "electron_barrier_eV": 0.68, "hole_barrier_eV": 2.47, "interface_energy_J_per_m2": 1.19, "rough_electron_barrier_at_the_opposite_face_eV": 0.84, "k_mesh": [6, 6, 1], "largest_force_eV_per_angstrom": 0.106, "relaxation_settled": true, "thickest_mixed_layer_angstrom": 0.0, "contact_atoms": 22, "contact_atoms_over_3.6_angstrom_from_the_semiconductors": 16, "structure_from_the_learned_potential": {"lattice_angstrom": [[6.377, 0.0, 0.0], [-3.188, 5.523, 0.0], [-0.948, 2.418, 37.364]], "species": ["Si", "Si", "Si", "Si", "Si", "Yb", "Yb", "Yb", "N", "N", "N", "N", "Ga", "Ga", "Ga", "Ga", "N", "N", "N", "N", "Ga", "Ga", "Ga", "Ga", "N", "N", "N", "N", "Ga", "Ga", "Ga", "Ga", "N", "N", "N", "N", "Ga", "Ga", "Ga", "Ga", "N", "N", "N", "N", "Ga", "Ga", "Ga", "Ga", "N", "N", "N", "N", "Ga", "Ga", "Ga", "Ga", "N", "N", "N", "N", "Ga", "Ga", "Ga", "Ga", "Ga", "Ga", "N", "N", "N", "N", "Ga", "Ga", "Ga", "N", "N", "Ga", "N", "N", "Ga", "Ga", "Yb", "Si", "Si", "Yb", "Yb", "Yb", "Si", "Si", "Si", "Si", "Si", "Yb", "Yb", "Yb"], "cartesian_positions_angstrom": [[-0.595, 2.813, -15.037], [2.614, 4.662, -15.031], [0.875, 0.967, -15.044], [3.483, 2.453, -15.012], [0.285, 5.015, -15.019], [1.48, 2.905, -12.897], [-1.669, 4.636, -12.704], [4.761, 0.971, -12.576], [-0.009, 5.51, -10.843], [-1.587, 2.784, -10.84], [-3.184, 5.518, -10.838], [1.598, 2.76, -10.577], [3.188, 1.843, -10.067], [0.006, 1.841, -10.059], [1.598, 4.604, -10.055], [-1.586, 4.603, -9.971], [3.205, 1.834, -8.112], [-0.01, 1.834, -8.108], [1.596, 4.618, -8.105], [-1.591, 4.604, -8.068], [1.598, 2.762, -7.491], [4.785, 2.749, -7.447], [3.203, 0.009, -7.446], [6.368, 0.008, -7.445], [0.001, 0.001, -5.504], [4.784, 2.761, -5.505], [0.002, 5.524, -5.504], [1.596, 2.761, -5.529], [1.596, 4.598, -4.867], [3.186, 1.844, -4.867], [-1.593, 4.603, -4.865], [0.006, 1.844, -4.867], [1.594, 4.602, -2.917], [3.188, 1.841, -2.917], [-1.594, 4.602, -2.917], [0.0, 1.841, -2.917], [0.0, 0.0, -2.277], [4.783, 2.761, -2.277], [0.0, 5.522, -2.277], [1.594, 2.761, -2.277], [0.0, 0.0, -0.32], [4.783, 2.761, -0.32], [0.0, 5.522, -0.32], [1.594, 2.761, -0.32], [1.594, 4.602, 0.32], [3.188, 1.841, 0.32], [-1.594, 4.602, 0.32], [0.0, 1.841, 0.32], [1.594, 4.602, 2.277], [3.188, 1.841, 2.277], [-1.594, 4.602, 2.277], [0.0, 1.841, 2.277], [0.0, 0.0, 2.917], [4.783, 2.761, 2.917], [0.0, 5.522, 2.917], [1.594, 2.761, 2.917], [-0.012, -0.006, 4.898], [4.788, 2.757, 4.878], [0.007, 5.519, 4.907], [1.589, 2.768, 4.897], [1.596, 4.597, 5.519], [3.191, 1.852, 5.473], [-1.602, 4.595, 5.473], [-0.001, 1.838, 5.49], [6.444, 0.025, 8.105], [1.594, 2.671, 8.108], [3.194, 1.868, 7.434], [-1.606, 4.591, 7.431], [1.595, 4.588, 7.648], [0.001, 1.83, 7.465], [3.114, 0.051, 8.002], [4.791, 2.764, 8.085], [1.523, 4.614, 9.985], [4.798, 2.778, 9.988], [3.116, 0.073, 9.969], [-0.123, 1.853, 10.915], [1.572, 2.719, 10.218], [3.202, 5.513, 10.167], [3.278, 1.827, 10.802], [-1.506, 4.568, 10.785], [2.366, 4.292, 12.699], [-0.909, 4.07, 13.155], [4.459, 1.763, 13.05], [0.6, 1.584, 15.032], [0.558, 5.367, 15.513], [3.906, 3.41, 15.639], [-0.012, 3.378, 17.713], [-1.52, 5.236, 17.792], [4.872, 1.559, 17.781], [2.499, 1.886, 17.729], [2.526, 4.908, 17.8], [0.555, 1.475, 20.055], [3.88, 3.392, 20.056], [3.739, -0.201, 20.067]]}, "structure_relaxed_in_r2scan": {"lattice_angstrom": [[6.377, 0.0, 0.0], [-3.188, 5.523, 0.0], [-0.566, 2.697, 36.435]], "species": ["Si", "Si", "Si", "Si", "Si", "Yb", "Yb", "Yb", "N", "N", "N", "N", "Ga", "Ga", "Ga", "Ga", "N", "N", "N", "N", "Ga", "Ga", "Ga", "Ga", "N", "N", "N", "N", "Ga", "Ga", "Ga", "Ga", "N", "N", "N", "N", "Ga", "Ga", "Ga", "Ga", "N", "N", "N", "N", "Ga", "Ga", "Ga", "Ga", "N", "N", "N", "N", "Ga", "Ga", "Ga", "Ga", "N", "N", "N", "N", "Ga", "Ga", "Ga", "Ga", "Ga", "Ga", "N", "N", "N", "N", "Ga", "Ga", "Ga", "N", "N", "Ga", "N", "N", "Ga", "Ga", "Yb", "Si", "Si", "Yb", "Yb", "Yb", "Si", "Si", "Si", "Si", "Si", "Yb", "Yb", "Yb"], "cartesian_positions_angstrom": [[-0.749, 2.811, -14.794], [2.516, 4.633, -14.764], [0.794, 0.985, -14.828], [3.293, 2.326, -14.802], [0.17, 5.036, -14.835], [1.31, 2.957, -12.839], [-1.815, 4.57, -12.686], [4.717, 0.955, -12.506], [0.007, 5.522, -10.808], [-1.584, 2.783, -10.81], [-3.176, 5.527, -10.795], [1.598, 2.773, -10.618], [3.182, 1.858, -10.08], [0.01, 1.847, -10.066], [1.607, 4.609, -10.058], [-1.566, 4.617, -9.988], [3.205, 1.841, -8.107], [-0.002, 1.841, -8.099], [1.603, 4.618, -8.094], [-1.584, 4.608, -8.072], [1.602, 2.765, -7.487], [4.789, 2.755, -7.456], [3.207, 0.013, -7.453], [6.376, 0.011, -7.453], [0.002, 0.004, -5.502], [4.784, 2.765, -5.503], [0.002, 5.528, -5.502], [1.596, 2.765, -5.519], [1.596, 4.603, -4.872], [3.187, 1.847, -4.872], [-1.592, 4.606, -4.87], [0.004, 1.846, -4.872], [1.594, 4.602, -2.917], [3.188, 1.841, -2.917], [-1.594, 4.602, -2.917], [0.0, 1.841, -2.917], [0.0, 0.0, -2.277], [4.783, 2.761, -2.277], [0.0, 5.522, -2.277], [1.594, 2.761, -2.277], [0.0, 0.0, -0.32], [4.783, 2.761, -0.32], [0.0, 5.522, -0.32], [1.594, 2.761, -0.32], [1.594, 4.602, 0.32], [3.188, 1.841, 0.32], [-1.594, 4.602, 0.32], [0.0, 1.841, 0.32], [1.594, 4.602, 2.277], [3.188, 1.841, 2.277], [-1.594, 4.602, 2.277], [0.0, 1.841, 2.277], [0.0, 0.0, 2.917], [4.783, 2.761, 2.917], [0.0, 5.522, 2.917], [1.594, 2.761, 2.917], [-0.028, -0.022, 4.868], [4.771, 2.746, 4.875], [-0.015, 5.504, 4.876], [1.567, 2.744, 4.868], [1.575, 4.575, 5.527], [3.164, 1.831, 5.492], [-1.622, 4.592, 5.506], [-0.016, 1.808, 5.519], [6.329, -0.064, 8.172], [1.558, 2.686, 8.146], [3.152, 1.83, 7.429], [-1.638, 4.588, 7.455], [1.557, 4.543, 7.498], [-0.026, 1.77, 7.478], [3.149, -0.001, 8.053], [4.758, 2.733, 8.049], [1.324, 4.473, 10.693], [4.772, 2.754, 9.945], [3.124, 0.054, 9.971], [-0.143, 1.762, 10.811], [1.523, 2.617, 10.136], [3.086, 5.389, 10.209], [3.253, 1.844, 10.786], [-1.546, 4.556, 10.692], [2.941, 4.647, 12.932], [-0.448, 4.157, 12.961], [4.841, 1.916, 12.982], [0.739, 1.77, 15.207], [0.707, 5.696, 15.297], [4.407, 3.622, 15.446], [0.22, 3.703, 17.436], [-1.334, 5.535, 17.422], [5.131, 1.769, 17.44], [2.779, 2.225, 17.37], [2.674, 4.982, 17.36], [0.766, 1.673, 19.518], [4.257, 3.652, 19.494], [3.925, 0.168, 19.528]]}}], "notes_on_the_results": {"notes": ["the search could add or remove atoms at the chemical potentials given, as if from a reservoir, and the interface energy includes what that gained; had the two crystals been their only source, with pure elements left over, the same cells would give 1.69 J/m², or less if those elements reacted in turn", "the learned potential has this contact's own cell up to 6% from r²SCAN's, so its choice of cells, and the strain energy that the interface energy rests on, are less sure"]}, "run_times": ["structure search with the learned potential PET-MAD (94 atoms): 305 s on 16 vCPUs (Intel Xeon).", "r²SCAN relaxation in our DFT code (94 atoms): 1,322 s on 16 vCPUs (AMD EPYC).", "r²SCAN single point in our DFT code (94 atoms): 1,338 s on 16 vCPUs (AMD EPYC)."]}